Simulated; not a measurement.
{"formula": "Mg4SnGe", "space_group": "P4/mmm", "property": "spin–orbit splittings at the band edges", "method": {"name": "r²SCAN with spin–orbit coupling", "program": "dft", "known_error": "In our tests on 11 semiconductors with no atom heavier than tellurium, r²SCAN's split-off energies were typically 5% under the measured ones (in Carrier and Wei, arXiv:cond-mat/0403409), while its gaps are usually too narrow, and its spin splittings have had only one test against measurement (Sakano et al., arXiv:1205.3005)."}, "notes": ["The bands, and so the gap, were made self-consistent with spin–orbit coupling, with no atom moved.", "The crystal has an inversion, which with time reversal keeps every level twofold, so no band's spins are split.", "The remaining notes are on the crystal's structure and ground state.", "The ground state's two gaps alone don't show whether spin–orbit coupling has inverted the bands.", "With spin–orbit coupling a gap in r²SCAN is usually too narrow, unless the bands are inverted, so it needn't be nearer the real one than the gap without."], "caution": "Some of these results are doubtful; see the notes after them.", "structure": {"cell": {"a": 4.637, "c": 6.594}, "sites": [["Mg", "4i", 0, 0.5, 0.2598], ["Sn", "1a", 0, 0, 0], ["Ge", "1d", 0.5, 0.5, 0.5]], "relaxed_in": "r²SCAN", "starting_structure": "a calculated one from the Alexandria database"}, "values": {"r²SCAN_gap_without_the_coupling_eV": 0.23, "r²SCAN_gap_with_the_coupling_eV": 0.11, "valence_top_at": "Γ", "conduction_bottom_at": "Γ", "valence_spin_splitting_meV": 0, "valence_spin_splitting_coefficient_α_eV_Å": 0, "conduction_spin_splitting_meV": 0, "conduction_spin_splitting_coefficient_α_eV_Å": 0}, "ground_state": {"method": "r²SCAN", "program": "dft", "energy_above_hull_meV_per_atom": 17, "magnetic_order": "none"}, "notes_on_the_results": {"notes": ["In so narrow a gap the coupling may have inverted the bands, which this calculation doesn't check.", "Without the coupling, the valence edge at Γ has three levels within 60 meV. With it, the second pair of levels there lies 47 meV lower than the first, and the third 378 meV lower. The closest fit to one threefold level has a split-off energy of 352 meV. That doesn't count as a value, since the coupling may have carried them past the other edge.", "Without the coupling, the conduction edge isn't a threefold level that lies clear of the other bands, so it gets no split-off energy.", "The remaining notes are on the crystal's structure and ground state.", "In r²SCAN, a gap as narrow as this crystal's is often half the real one, or less."]}, "run_times": {"this_property": ["r²SCAN+SOC single point with band energies (6 atoms, 96 k-points, with a search for the band edges over many further k-points): 6 s on 16 vCPUs (AMD EPYC)."]}}